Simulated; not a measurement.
{"fragment": "CO2", "formula": "CO2", "covered_by": "CH*, 4 in the cell, or 3.9 a nm²", "face": "Ir(111)", "about": "Part of a network of reactions for the thermal atomic layer deposition of Ir on itself. The slab was cut from the crystal at rev-vdW-DF2's lattice (a = 3.859 Å), and is 11.1 Å thick, with its lowest 67% of atoms held. In rev-vdW-DF2's tests of this slab with Cl, CO and an adatom, a finer k-mesh than the energies' moved an energy of adsorption by up to 0.02 eV (1.0%), a wider cell (where the site was the same) by 0.05 eV (2.3%), and more held layers by 0.06 eV (2.9%), where the percentages are of those energies' mean size.", "method": "Plane-wave PAW DFT in our DFT code. rev-vdW-DF2 made the structures and vibrations, from starts that learned potentials proposed, and r²SCAN+rVV10, optB88-vdW and RPBE are single points on those structures. optB88-vdW is close kin to rev-vdW-DF2, so their agreement shows little. RPBE has no dispersion, so it binds large fragments too weakly, to the slab and to each other. A star marks what is adsorbed. Energies are electronic, with no zero-point energy unless they say so. PET-MAD ran with D3 dispersion. The slab is Ir96, with its lowest 64 atoms held, in a cell of 1.03 nm² by 27.5 Å, with a dipole correction. Its k-mesh is 2×2 shifted for structures and 3×3 shifted for energies, which are extrapolated from a Gaussian smearing of 0.2 eV. Each energy had a search for lower electronic states. rev-vdW-DF2's also tested for a magnet, and the other methods have spin only where it found one. In a bond or a structure the slab's atoms are marked (s) and the layer's (l), and z is from the slab's highest atom under the layer alone. Atoms count as bonded within 1.22 times the sum of their covalent radii plus 0.1 Å, and hollows of different stacking aren't told apart. Wavenumbers are with the slab held still, so by the reduced mass the stretch of a bond to one of its atoms is too low, by up to about half where that atom is much the lighter. The layer is held still too, so the stretch of a heavy atom's bond to one of its light atoms can be several times too low. The layer's copies are spectators, and whatever the equation names is added to them. Every structure has that same count, which stay whole on the slab but are arranged anew, and its energy is taken against the layer alone, as its own search arranged it, which needn't be the lowest way. What is added can squeeze the spectators into the rest of a small cell, which can cost more than on a wide face at this coverage. Only a metal atom that is added, bare or in a complex, may bond to spectators, and not if one of its ligands is their like. Any other bond to one counts as another species, and so as another step. Whether such a layer would form, or last at a process's temperature, isn't tested here.", "the_layer_alone_in_rev-vdW-DF2": {"copies_by_their_bonds": {"C to 3 Ir": 4}}, "known_errors": ["Against 9 binding energies of H, O and small molecules on Ru, Rh and Ir, derived from measurements, the mean absolute error was 0.33 eV (29% of the mean size) in rev-vdW-DF2, 0.49 (43%) in r²SCAN+rVV10, 0.33 (29%) in optB88-vdW and 0.29 (25%) in RPBE. In rev-vdW-DF2, all of them were too strong. RPBE's error is mostly that of NH₃ and two alkanes, which it binds too weakly or not at all. In rev-vdW-DF2, 7 differences between them of over 0.2 eV (0.61 on average) were 25% off, and 100% had the right sign. So rev-vdW-DF2 missed our pass mark (0.2 eV and 25%, with differences under 50% off and 85% right in sign). Trends between faces are barely tested. No measured case had a halogen, a precursor or a large ligand, or was on Mo or a compound.", "That check is of clean faces. Among spectators only two values were checked, water's binding among O on Ru and CO's barrier to burning among O on Rh (with 0.44 of a layer, against the measured 0.5), and the mean absolute error was 0.18 eV (20% of the mean size) in rev-vdW-DF2, 0.33 (37%) in r²SCAN+rVV10, 0.18 (21%) in optB88-vdW and 0.27 (30%) in RPBE. These are too few for a pass.", "A lower arrangement may exist. A fragment that is no step's reactant has seldom had such a start.", "Of 161 random states and tops on covered faces, a search twice as long from another seed found one lower by over 0.1 eV for 29 (18%), by 1.12 eV at most, and only a higher one for 25. It found one for 1 of the 2 that had none.", "In 14 random cases with no spin in the narrower cells, VASP's r²SCAN+rVV10 gave the saddles' heights over their two ends within 0.008 eV of this program's on average (1.0% of their mean size), and 0.04 eV at worst."], "search": "The learned potential PET-MAD relaxed 72 starts, and then 32 changes to the lowest. Another learned potential relaxed the lowest again. DFT relaxed 5 of the proposed structures.", "reaction": "CO2(g) → CO2*", "its_energy_eV": {"covered": {"rev-vdW-DF2": -0.22, "r²SCAN+rVV10": -0.3, "optB88-vdW": -0.29, "RPBE": 0.08, "range": "0.38 eV, 171% of their mean size (0.08 eV without RPBE)", "signs": "differ, but only by RPBE's"}, "clean": {"rev-vdW-DF2": -0.17, "r²SCAN+rVV10": -0.26, "optB88-vdW": -0.22, "RPBE": 0.1}}, "rise_from_the_clean_face_eV": {"rev-vdW-DF2": -0.05, "r²SCAN+rVV10": -0.04, "optB88-vdW": -0.06, "RPBE": -0.03, "range": "0.03 eV, of values near zero (0.02 eV without RPBE)", "signs": "too near zero to tell"}, "in_rev-vdW-DF2": {"bonded": "it lies clear of the slab", "bonded_on_the_clean_face": "no bond to the slab", "bonds_to_the_slab_Å": "none, and the nearest contact is 3.39 Å", "own_bonds_Å": {"O1–C2": 1.17, "C2–O3": 1.17}, "bader_charge_e": -0.03, "bader_charges_e": {"O1": -1.1, "C2": 2.17, "O3": -1.1}, "work_function_eV": {"the_layer_alone": 4.89, "with_it": 4.9}, "wavenumbers_cm-1": "3i 22 27 54 65 607 628 1315 2329", "to_the_nearest_spectators_Å": ["O1–H(l) 3.12", "O1–H(l) 3.18", "O3–C(l) 3.77"], "structure_Å": "O1 0.00 0.00 3.64; C2 -0.99 0.59 3.45; O3 -1.99 1.18 3.29; H(l) -0.60 -2.75 2.30; H(l) 2.12 1.96 2.30; C(l) -4.71 -0.38 1.20"}, "run_times": ["a search for a fragment's layers with the learned potential PET-MAD (136 atoms): 1,180 s on 16 vCPUs (AMD EPYC).", "anneals by molecular dynamics, and relaxations with a learned potential, and not DFT (104 atoms): 106 s on one shared H100.", "relaxations with a learned potential, and not DFT, 2 runs (104 to 107 atoms): 1 to 2 s each on one shared H100.", "rev-vdW-DF2 relaxation of a slab in our DFT code, 9 runs (104 to 107 atoms): 71 to 577 s each on 16 vCPUs (AMD EPYC, Intel Xeon).", "rev-vdW-DF2 single point on a slab in our DFT code, with a search for lower electronic states, 3 runs (104 to 107 atoms): 42 to 454 s each on 16 vCPUs (AMD EPYC).", "a search for a fragment's poses with the learned potential PET-MAD (99 atoms): 203 s on 16 vCPUs (AMD EPYC).", "a search for a fragment's poses among spectators with the learned potential PET-MAD (107 atoms): 631 s on 16 vCPUs (Intel Xeon).", "r²SCAN+rVV10 single point on a slab in our DFT code, with a search for lower electronic states, 2 runs (104 to 107 atoms): 216 to 793 s each on 16 vCPUs (AMD EPYC, Intel Xeon).", "optB88-vdW single point on a slab in our DFT code, with a search for lower electronic states, 2 runs (104 to 107 atoms): 81 to 177 s each on 16 vCPUs (AMD EPYC, Intel Xeon).", "RPBE single point on a slab in our DFT code, with a search for lower electronic states, 2 runs (104 to 107 atoms): 54 to 62 s each on 16 vCPUs (AMD EPYC).", "rev-vdW-DF2 force constants of an adsorbate by finite differences in our DFT code (107 atoms): 1,092 s on 16 vCPUs (Intel Xeon)."]}